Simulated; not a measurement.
{"material": "amorphous SiO₂/largely crystalline HfO₂ with an oxide layer of 50% Ga and 50% In", "family": "dipole layers between amorphous silica and largely crystalline hafnia", "design": {"dopant": "Ga", "codopant": "In", "share": 50}, "added_cations_1e14_per_cm2": {"Ga": 3.63, "In": 3.63}, "method": "Learned potentials made this structure. NEP89 quenched the two films, and PET-MAD relaxed them, and then, with every mass set to 25 u, melted the middle of the stack at 5000 K, held it at 3200 K for 4.5 ps, cooled it to 1400 K in 9 ps and then to 100 K, and relaxed it. r²SCAN at 500 eV (PAW, Γ point, dipole correction) then relaxed it for up to 12 steps, towards 0.12 eV/Å. Atoms tagged 0 stayed where the potentials put them, and those tagged 2 moved as one body. The undoped stacks' and crystalline oxides' values were calculated beforehand in the DFT code, with the same PAW files. A threshold shift is the vacuum step of a blank, which is the same stack with a layer of HfO₂, less this stack's.", "check_against_measurements": "This method missed its check: for six elements, differences between mean shifts were 0.32 V off, where 0.25 was allowed and predicting no change gives 0.44. That supports a large change's direction, and not its size. The other quantities are unchecked. No measured shift was compared for Ga. No measured shift was compared for In.", "limits": "There is no silicon channel, gate metal or fixed charge, and the layer was put at the interface by hand. The potentials have no explicit long-range electrostatics. PET-MAD's energies favour large dipoles more than r²SCAN's do, so it probably exaggerates differences between layers. The slab's free faces can set its gap. The melt's height is fixed by an assumed volume for each oxide, which the added thickness mostly repeats.", "note": "This is one small glass. Its step scatters from glass to glass by 0.6 to 1.2 V, depending on the layer, so only the mean of many is a prediction. A state's shares are as the DFT code divides it among the atoms, and another division would give other shares.", "zero_of_the_shifts": "The blank only adds HfO₂ to HfO₂, which should shift nothing, yet its vacuum step lies 0.26 ± 0.05 V from that of the stack with no layer, for an unknown cause. So the zero of these shifts is unsure by about that much, and those from the blank were mostly more negative than the measured ones. This layer's mean shift is negative from the blank and positive from the stack with no layer, so the calculation doesn't show which way it moves a threshold.", "threshold_shift_of_all_cells_V": {"mean": -0.091, "standard_error": 0.069, "cells": 128, "mean_from_the_stack_with_no_layer": 0.173}, "r2SCAN": {"vacuum_step_hafnia_less_silica_eV": -1.386, "slab_gap_eV": 3.161, "highest_filled_state_shares": {"O": 0.94, "Si": 0.01, "Hf": 0.02, "Ga": 0.02, "In": 0.02}, "lowest_empty_state_shares": {"O": 0.51, "Si": 0.02, "Hf": 0.06, "Ga": 0.02, "In": 0.39}, "threshold_shift_V": -0.028, "largest_force_left_eV_per_angstrom": 0.102, "dopants": {"Ga": {"effective_coordination_number": 3.87, "oxygen_bond_angstrom": 1.847, "share_of_its_oxygens_on_Si": 0.38, "share_of_its_oxygens_on_Hf": 0.46}, "In": {"effective_coordination_number": 5.15, "oxygen_bond_angstrom": 2.154, "share_of_its_oxygens_on_Si": 0.2, "share_of_its_oxygens_on_Hf": 0.7}}, "Si_O_Si_bridges": 42, "oxygens_on_one_Si": 12, "O_O_bonds": 0}, "structure_from_the_learned_potentials": {"cell_angstrom": [10.5, 10.5, 29.0], "elements": "O O O O O Si Si O Si Si Si O Si Si O O O Si O Si Si O O Si Si Si O O O O O Si O O O O O O O O Si O O O Si O O O O O O O O Si O O O Si Si O Si Si Si O Si O Si O O O O O Hf O O O Hf O Hf O O O O O O O Hf O O O Hf Hf O O O O Hf O O O O O O Hf Hf O Hf O Hf O O Hf O O Hf Hf O O Hf O Hf O Hf O Hf O Hf O O Hf O Hf O O Hf O O O O O O O Hf Hf Ga O O O In Ga O Ga O O In O O In O Ga O O In O", "tags": "10101100000011110010110100110001001100111010000101011100101101001011011021122222121211221221222121211111111222211122211221121112221212122121121111111111111111111111", "positions_angstrom": [[2.817, 5.265, 13.085], [6.463, 9.793, 5.375], [6.309, 9.054, 9.928], [7.145, 3.904, 5.756], [4.6, 2.291, 13.638], [9.306, 0.941, 9.167], [5.062, 9.721, 6.213], [4.737, 3.018, 6.299], [2.286, 0.317, 6.292], [1.471, 7.931, 7.562], [6.609, 5.971, 8.648], [3.157, 4.156, 8.029], [1.532, 4.948, 12.163], [9.446, 6.235, 11.366], [1.414, 8.152, 9.151], [4.592, 10.185, 13.492], [5.326, 6.929, 8.274], [5.747, 4.28, 6.49], [0.756, 3.668, 12.811], [3.699, 2.698, 7.489], [10.236, 9.195, 11.292], [4.432, 1.241, 11.264], [3.79, 0.089, 5.656], [5.131, 1.062, 12.724], [8.681, 3.822, 6.324], [6.807, 9.943, 8.642], [9.908, 10.305, 10.153], [1.387, 9.085, 11.434], [4.597, 8.189, 6.103], [6.177, 4.528, 8.041], [0.676, 4.201, 8.668], [3.577, 1.354, 9.903], [8.748, 3.639, 7.944], [8.982, 10.395, 5.436], [0.421, 6.118, 12.067], [6.347, 6.425, 10.247], [1.889, 9.407, 7.004], [8.011, 6.479, 7.927], [9.627, 2.372, 9.896], [7.673, 0.732, 9.12], [2.123, 3.933, 9.331], [4.516, 2.015, 8.708], [6.53, 0.146, 19.158], [9.978, 0.842, 7.652], [9.97, 1.032, 6.036], [5.452, 10.163, 7.752], [8.366, 7.775, 5.613], [2.336, 2.419, 9.931], [2.732, 6.909, 7.309], [2.872, 4.398, 15.834], [0.962, 0.732, 5.428], [6.293, 8.182, 14.459], [2.924, 10.384, 9.656], [4.941, 8.594, 13.642], [9.45, 2.54, 5.677], [2.49, 1.681, 7.166], [5.281, 7.923, 12.203], [7.912, 9.303, 5.954], [2.437, 8.911, 10.163], [3.801, 8.01, 10.246], [9.066, 6.73, 6.668], [5.422, 7.811, 10.558], [4.341, 6.862, 6.964], [4.889, 5.607, 6.059], [5.723, 9.248, 18.793], [9.337, 5.275, 5.986], [9.697, 3.86, 9.224], [3.778, 8.215, 14.83], [0.046, 7.358, 6.998], [2.206, 4.833, 10.663], [9.304, 5.125, 10.14], [7.828, 9.237, 7.588], [9.699, 9.397, 22.085], [4.506, 5.869, 19.904], [9.772, 0.392, 17.764], [0.312, 0.647, 21.806], [7.031, 7.647, 23.176], [5.879, 2.397, 23.615], [4.44, 2.395, 22.096], [3.071, 9.389, 23.558], [7.009, 6.247, 16.316], [0.627, 5.898, 23.621], [9.792, 4.27, 17.72], [5.88, 5.9, 23.615], [8.41, 10.283, 15.056], [9.214, 8.014, 17.419], [7.032, 4.148, 23.181], [3.07, 5.892, 23.569], [1.967, 0.32, 17.224], [0.313, 4.145, 21.809], [9.696, 2.397, 22.088], [3.33, 4.198, 19.453], [3.034, 0.646, 21.61], [5.56, 4.145, 21.8], [3.071, 2.388, 23.574], [2.522, 8.227, 17.457], [9.698, 5.897, 22.084], [4.316, 2.286, 19.932], [0.628, 2.394, 23.625], [0.633, 9.103, 15.631], [7.63, 1.93, 17.647], [6.736, 3.882, 19.266], [8.845, 4.693, 14.988], [5.747, 2.248, 18.365], [3.976, 4.118, 14.177], [6.628, 7.905, 19.018], [9.159, 6.088, 16.481], [5.561, 7.643, 21.79], [4.442, 5.893, 22.095], [3.037, 7.633, 21.61], [8.318, 2.401, 23.553], [8.858, 7.538, 19.361], [4.625, 6.607, 17.084], [4.329, 1.014, 17.639], [1.78, 7.642, 23.195], [1.778, 4.142, 23.201], [8.287, 4.147, 21.596], [0.33, 2.774, 15.723], [5.927, 5.695, 18.348], [8.287, 0.651, 21.596], [7.028, 0.648, 23.179], [9.679, 5.82, 20.097], [2.802, 0.895, 19.023], [8.318, 9.398, 23.546], [1.173, 3.992, 17.08], [9.438, 2.352, 19.953], [8.524, 0.688, 19.319], [3.035, 4.135, 21.617], [0.628, 9.395, 23.622], [4.444, 9.394, 22.087], [4.321, 9.26, 19.666], [1.78, 0.643, 23.197], [9.587, 9.72, 12.753], [0.315, 7.648, 21.801], [8.709, 4.185, 19.424], [5.88, 9.397, 23.609], [8.319, 5.901, 23.548], [1.749, 9.727, 19.513], [8.289, 7.645, 21.594], [9.289, 9.455, 19.941], [7.969, 5.884, 18.429], [5.558, 0.647, 21.794], [0.492, 9.261, 17.605], [2.395, 7.804, 19.464], [5.86, 7.67, 16.163], [0.718, 5.868, 16.241], [8.875, 2.128, 14.034], [9.485, 7.81, 10.887], [7.357, 6.031, 14.046], [10.025, 3.559, 14.14], [1.979, 2.773, 18.67], [9.621, 8.926, 14.66], [5.495, 5.2, 14.198], [5.433, 9.218, 17.135], [3.487, 9.809, 16.299], [8.218, 5.873, 12.273], [2.184, 5.496, 18.53], [2.705, 6.523, 16.239], [9.012, 7.255, 14.777], [8.266, 0.552, 13.35], [6.712, 0.85, 12.516], [4.71, 3.978, 17.917], [9.094, 1.531, 16.108], [0.516, 7.647, 19.035]]}, "structure_after_r2SCAN": {"cell_angstrom": [10.5, 10.5, 29.0], "elements": "O O O O O Si Si O Si Si Si O Si Si O O O Si O Si Si O O Si Si Si O O O O O Si O O O O O O O O Si O O O Si O O O O O O O O Si O O O Si Si O Si Si Si O Si O Si O O O O O Hf O O O Hf O Hf O O O O O O O Hf O O O Hf Hf O O O O Hf O O O O O O Hf Hf O Hf O Hf O O Hf O O Hf Hf O O Hf O Hf O Hf O Hf O Hf O O Hf O Hf O O Hf O O O O O O O Hf Hf Ga O O O In Ga O Ga O O In O O In O Ga O O In O", "tags": "10101100000011110010110100110001001100111010000101011100101101001011011021122222121211221221222121211111111222211122211221121112221212122121121111111111111111111111", "positions_angstrom": [[3.148, 5.465, 12.905], [6.463, 9.793, 5.375], [6.368, 9.042, 9.909], [7.145, 3.904, 5.756], [5.018, 2.463, 13.505], [9.312, 0.955, 9.156], [5.062, 9.721, 6.213], [4.737, 3.018, 6.299], [2.286, 0.317, 6.292], [1.471, 7.931, 7.562], [6.609, 5.971, 8.648], [3.157, 4.156, 8.029], [1.834, 5.116, 12.028], [9.636, 6.289, 11.276], [1.49, 8.181, 9.15], [5.031, 10.327, 13.56], [5.326, 6.929, 8.274], [5.747, 4.28, 6.49], [1.17, 3.759, 12.616], [3.699, 2.698, 7.489], [10.368, 9.24, 11.222], [4.614, 1.233, 11.253], [3.79, 0.089, 5.656], [5.468, 1.174, 12.647], [8.681, 3.822, 6.324], [6.807, 9.943, 8.642], [9.998, 10.331, 10.087], [1.501, 9.12, 11.419], [4.597, 8.189, 6.103], [6.177, 4.528, 8.041], [0.676, 4.201, 8.668], [3.648, 1.391, 9.954], [8.748, 3.639, 7.944], [8.982, 10.395, 5.436], [0.622, 6.19, 11.96], [6.378, 6.404, 10.239], [1.889, 9.407, 7.004], [8.011, 6.479, 7.927], [9.621, 2.384, 9.899], [7.682, 0.732, 9.121], [2.148, 3.96, 9.314], [4.516, 2.015, 8.708], [7.351, 0.368, 18.938], [9.978, 0.842, 7.652], [9.97, 1.032, 6.036], [5.452, 10.163, 7.752], [8.366, 7.775, 5.613], [2.417, 2.483, 10.011], [2.732, 6.909, 7.309], [3.568, 4.541, 15.658], [0.962, 0.732, 5.428], [6.826, 8.351, 14.277], [3.006, 10.421, 9.685], [5.387, 8.697, 13.586], [9.45, 2.54, 5.677], [2.49, 1.681, 7.166], [5.473, 8.007, 12.156], [7.912, 9.303, 5.954], [2.532, 8.932, 10.153], [3.875, 8.02, 10.269], [9.066, 6.73, 6.668], [5.494, 7.808, 10.536], [4.341, 6.862, 6.964], [4.889, 5.607, 6.059], [6.543, 9.48, 18.582], [9.337, 5.275, 5.986], [9.704, 3.862, 9.217], [4.298, 8.299, 14.764], [0.046, 7.358, 6.998], [2.396, 5.004, 10.497], [9.388, 5.175, 10.082], [7.828, 9.237, 7.588], [10.588, 9.609, 21.863], [5.336, 6.067, 19.714], [10.557, 0.601, 17.586], [1.201, 0.859, 21.584], [7.92, 7.858, 22.954], [6.768, 2.608, 23.394], [5.329, 2.607, 21.874], [3.96, 9.6, 23.336], [7.696, 6.469, 16.188], [1.516, 6.109, 23.4], [10.568, 4.452, 17.511], [6.769, 6.112, 23.394], [8.863, 10.426, 15.022], [10.021, 8.19, 17.195], [7.921, 4.359, 22.96], [3.959, 6.103, 23.348], [2.741, 0.57, 17.029], [1.202, 4.357, 21.587], [10.586, 2.609, 21.866], [4.135, 4.434, 19.219], [3.923, 0.857, 21.389], [6.449, 4.357, 21.578], [3.96, 2.599, 23.352], [3.256, 8.507, 17.244], [10.587, 6.109, 21.862], [5.15, 2.511, 19.708], [1.517, 2.606, 23.403], [1.183, 9.449, 15.392], [8.452, 2.193, 17.506], [7.532, 4.108, 19.085], [9.428, 4.819, 14.888], [6.545, 2.498, 18.138], [4.44, 4.336, 13.902], [7.456, 8.143, 18.789], [9.936, 6.262, 16.287], [6.45, 7.855, 21.568], [5.332, 6.105, 21.873], [3.926, 7.845, 21.388], [9.208, 2.612, 23.332], [9.703, 7.742, 19.156], [5.356, 6.878, 17.012], [5.122, 1.276, 17.402], [2.669, 7.854, 22.973], [2.667, 4.354, 22.979], [9.176, 4.359, 21.375], [0.985, 2.913, 15.498], [6.735, 5.922, 18.157], [9.176, 0.863, 21.374], [7.917, 0.859, 22.957], [10.521, 6.012, 19.874], [3.619, 1.129, 18.816], [9.208, 9.609, 23.324], [1.899, 4.096, 16.843], [10.291, 2.567, 19.746], [9.341, 0.904, 19.146], [3.924, 4.346, 21.395], [1.518, 9.606, 23.401], [5.333, 9.605, 21.866], [5.162, 9.487, 19.471], [2.669, 0.855, 22.975], [9.793, 9.804, 12.672], [1.204, 7.859, 21.579], [9.509, 4.384, 19.219], [6.769, 9.609, 23.387], [9.208, 6.112, 23.326], [2.583, 9.97, 19.332], [9.179, 7.856, 21.372], [10.133, 9.666, 19.722], [8.79, 6.094, 18.23], [6.447, 0.859, 21.572], [1.267, 9.48, 17.369], [3.208, 8.063, 19.252], [6.568, 7.909, 16.038], [1.457, 6.018, 16.028], [9.366, 2.221, 13.897], [9.624, 7.859, 10.809], [7.872, 6.138, 14.045], [10.52, 3.65, 13.99], [2.782, 2.998, 18.467], [10.113, 9.108, 14.557], [5.935, 5.427, 14.096], [6.201, 9.478, 16.941], [4.263, 10.097, 16.073], [8.409, 5.923, 12.184], [3.001, 5.725, 18.288], [3.451, 6.698, 16.137], [9.643, 7.385, 14.583], [8.585, 0.672, 13.312], [7.051, 0.968, 12.42], [5.52, 4.222, 17.692], [9.78, 1.638, 15.94], [1.328, 7.877, 18.829]]}, "run_times": ["melt and quench of 2 cells with the learned potential PET-MAD, 64 runs (164 atoms): 2,065 to 4,685 s each on 4 vCPUs (AMD EPYC, Intel Xeon).", "r²SCAN relaxation, 128 runs (164 atoms): 97 to 764 s each on 16 vCPUs (AMD EPYC, Intel Xeon).", "HSE06 single point, 4 runs (164 atoms): 404 to 773 s each on 16 vCPUs (AMD EPYC, Intel Xeon)."]}